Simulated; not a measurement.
{"formula": "PrPdSn", "space_group": "Pnma", "property": "Bader charges", "method": {"name": "r²SCAN, with Bader's analysis of the density", "program": "our DFT code", "known_error": "In our tests on ten compounds of lanthanides with 4f in the core, our DFT code's charge on the lanthanide was 0.03 to 0.08 e higher than VASP's, and no other element's differed by more."}, "notes": ["A Bader charge is not an oxidation state: in a salt it's usually smaller, and in an alloy it also counts how the atoms share the space.", "Our own script averages the atoms' charges, and gives any maximum of the density on a bond between two like atoms of a non-metal or metalloid to those atoms.", "Electrons between the atoms, as in an electride, count as an atom's unless the density has a maximum there.", "The values leave out spin–orbit coupling.", "The remaining notes are on the crystal's structure and ground state.", "Pr is calculated as trivalent, with its 4f electrons held in the core, so their moment and levels are left out. Its PAW file is pslibrary's, regenerated with an added f projector that was set by agreement with VASP.", "The ground state's values with spin–orbit coupling are our DFT code's without it, plus the changes that VASP finds in r²SCAN, since our DFT code can't add it with our PAW files that hold 4f electrons in the core."], "structure": {"cell": {"a": 7.588, "b": 4.726, "c": 7.999}, "sites": [["Pr", "4c", -0.0124, 0.25, 0.2019], ["Pd", "4c", 0.1971, 0.25, 0.5836], ["Sn", "4c", 0.3115, 0.25, 0.9119]], "relaxed_in": "r²SCAN", "starting_structure": "a measured one from the Crystallography Open Database"}, "values": {"mean_charges_e": {"Pr": 1.52, "Pd": -1.09, "Sn": -0.43}, "mean_basin_volumes_Å3": {"Pr": 21.6, "Pd": 24.2, "Sn": 25.9}}, "ground_state": {"method": "r²SCAN", "program": "our DFT code", "energy_above_hull_meV_per_atom": 0, "magnetic_order_without_4f_moments": "none"}, "run_times": {"this_property": ["Our DFT code, r²SCAN single point with Bader charges (12 atoms, 320 k-points): 18 s on 16 vCPUs (AMD EPYC)."]}}